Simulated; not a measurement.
{"formula": "Ba2CrSnO6", "space_group": "I4/mmm", "property": "effective masses", "method": {"name": "r²SCAN+U without spin–orbit coupling or phonons, as the bare bands' conductivity masses, averaged over each edge's carriers at 300 K", "program": "The DFT code and BoltzTraP2 26.3.1"}, "notes": ["A carrier's mass is the harmonic mean over directions.", "The distance to the next band is the least at one k-point, among the states within 0.1 eV of the edge.", "The masses are averaged over magnetic domains.", "The moments are held in their order, which a real crystal may have lost at 300 K. Another order, even of nearly the same energy, can halve or double a heavy mass.", "The magnetic cell is 4 times as large as the crystal's primitive cell. That folds the bands, so the next band can be the same one, brought from another wavevector.", "These masses can depend strongly on the U, and with the same U two codes differed by a quarter in one of our tests. Real carriers in such a crystal may hop as small polarons, which are left out.", "The remaining notes are on the crystal's structure and ground state.", "r²SCAN+U can choose the wrong magnetic order, or give one to a crystal that really has none.", "With a U, an order of the d orbitals can distort a crystal far more than it really does."], "caution": "Some of these results are doubtful; see the notes after them.", "structure": {"cell": {"a": 5.667, "c": 8.144}, "sites": [["Ba", "4d", 0, 0.5, 0.25], ["Cr", "2a", 0, 0, 0], ["Sn", "2b", 0, 0, 0.5], ["O", "4e", 0, 0, 0.2486], ["O", "8h", 0.2392, 0.2392, 0]], "relaxed_in": "r²SCAN+U (U = 1 eV on Cr)", "starting_structure": "a calculated one from the Alexandria database"}, "values": {"electron_mass_mₑ": 3.4, "electron_masses_by_direction_mₑ": {"in the ab plane": 2.4, "along c": 22}, "electron_density_of_states_mass_mₑ": 4.4, "effective_density_of_conduction_states_at_300_K_per_cm3": 2.3e+20, "distance_to_the_next_conduction_band_of_its_spin_eV": 0.0, "hole_mass_mₑ": 9.9, "hole_masses_by_direction_mₑ": {"in the ab plane": 8.7, "along c": 13}, "hole_density_of_states_mass_mₑ": 9.2, "effective_density_of_valence_states_at_300_K_per_cm3": 7e+20, "distance_to_the_next_valence_band_of_its_spin_eV": 0.01}, "ground_state": {"method": "r²SCAN+U", "program": "dft", "energy_above_hull_meV_per_atom": 78, "magnetic_order": "antiferromagnetic"}, "notes_on_the_results": {"notes": ["HSE06 puts a band edge in another valley, so the masses may differ from these.", "The gap of these bands, 0.63 eV, is well under HSE06's, 2.15, but HSE06 can overstate the gaps of such compounds, so either may be the nearer.", "The remaining notes are on the crystal's structure and ground state.", "The crystal's structure is within 0.1 Å of space group Fm-3m.", "The crystal's relaxation began in space group Fm-3m with 10 atoms in the primitive cell, and didn't keep that symmetry.", "In our tests on oxides of tetravalent or pentavalent Cr, so narrow a gap in r²SCAN with a U was typically a quarter of HSE06's. So it may be several times too narrow, though the only one that we could set against measurement was too wide."], "on_the_method": {"known_error": "We have no test on magnets or on bands as narrow as its electrons' and holes', whose masses depend strongly on the functional and the U, and whose real carriers often hop as small polarons."}}, "run_times": {"this_property": ["r²SCAN+U single point with band energies, 7 runs (40 atoms, 128 k-points, spin-polarised): from 1.7 min (bands at 53 k-points) to 3.5 min (bands at 289 k-points) on 16 vCPUs, summing to 19 min.", "BoltzTraP2, band interpolation and Boltzmann transport (40 atoms, 20 bands, 375 irreducible k-points): 11 s on 4 vCPUs (AMD EPYC).", "Together these used 5.1 vCPU-hours."]}}